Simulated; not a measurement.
{"formula": "Mg3Zn7Ga2", "space_group": "R-3m", "property": "orbital make-up of the electronic states", "method": {"name": "r²SCAN, with Löwdin's projections of the states", "program": "our DFT code", "known_error": "In our tests on 61 crystals, our DFT code and VASP agreed within 0.05 eV on a centre and 1 point on a share nine times in ten, but another choice of orbitals often changes a share by 10 to 60% of itself, and typically moves a centre by 0.1 eV, or by 0.3 for an early metal's d and 0.7 for a metal's p."}, "notes": ["Our DFT code projects the states on free atoms' orbitals, made orthogonal by Löwdin's method, and our own script averages over energy, so counts and shares are approximate.", "A shell's centre is the mean energy of the middle 80% of its filled states, over all its element's atoms, and its marks are the means around their 10% and 90% points. Its count includes its share of the bonds, so a formally empty shell has one too.", "In our tests against measurement (in arXiv:1505.05245 and arXiv:2007.11150), r²SCAN put the d states of Zn and Cd 1.6 to 3.2 eV too high.", "Energies are from the Fermi level, and states are counted down to −17 eV. A shell may have gaps between its marks, so its centre is a mean and needn't be a level. Weight in a distant band can pull a mark far out, and the centre too.", "Densities of states are of both spins, and are converged to about 5%, except beside narrow peaks and in dips. Those at the Fermi level are averaged over about 0.1 eV, so beside a steep edge they take in its tail."], "caution": "Some of these results are doubtful; see the notes after them.", "values": {"filled_shells": {"Zn 3d": {"electrons_per_atom": 10.0, "centre_eV": -8.1, "lower_mark_eV": -8.7, "upper_mark_eV": -7.6}, "Ga 4s": {"electrons_per_atom": 1.5, "centre_eV": -6.75, "lower_mark_eV": -10.5, "upper_mark_eV": -1.7}, "Ga 4p": {"electrons_per_atom": 3.2, "centre_eV": -4.12, "lower_mark_eV": -8.6, "upper_mark_eV": -1.0}}, "states_at_the_fermi_level_per_eV_per_atom": 0.28, "mean_states_per_eV_per_atom_in_ranges_from_the_fermi_level": {"−1.5 to 0 eV": 0.25, "−0.3 to 0 eV": 0.26, "0 to 0.3 eV": 0.29, "0 to 1.5 eV": 0.31}, "shares_at_the_fermi_level_percent": {"Ga 4p": 18, "Ga 4s": 7, "Zn 3d": 2, "the rest": 73}, "states_at_the_fermi_level_per_eV_per_atom_of_its_element": {"Zn 3d": 0.01, "Ga 4s": 0.12, "Ga 4p": 0.29}}, "structure": {"cell": {"a": 5.217, "c": 25.208}, "sites": [["Mg", "3a", 0, 0, 0], ["Mg", "6c", 0, 0, 0.1416], ["Zn", "3b", 0, 0, 0.5], ["Zn", "18h", 0.1635, 0.8365, 0.247], ["Ga", "6c", 0, 0, 0.3338]], "relaxed_in": "r²SCAN", "starting_structure": "a calculated one from the Alexandria database"}, "ground_state": {"method": "r²SCAN", "program": "our DFT code", "energy_above_hull_meV_per_atom": 72, "magnetic_order": "none"}, "notes_on_the_results": {"notes": ["Within 1.5 eV of the Fermi level the density of states, per eV and atom and averaged over about 0.1 eV, is highest (0.36) at +0.80 eV. Within 1.5 eV of the Fermi level it is lowest (0.17) at −1.30 eV.", "The rest of the states lies in shells that aren't named, such as most elements' outer s, or in no orbital, as between the atoms. At the Fermi level it is so large that the named shells are a poor description. Most metals' empty p shells aren't projected on, so their neighbours' counts and shares take in part of that weight."]}, "run_times": {"this_property": ["Our DFT code, r²SCAN single point with density of states (12 atoms, 8×8×8 k-mesh, 15×15×15 k-mesh for the density of states): 35 s on 16 vCPUs (AMD EPYC)."]}}